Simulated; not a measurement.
{"formula": "MgRh3Sn2", "space_group": "Cmmm", "property": "optical response and colour of a metal", "method": {"name": "r²SCAN", "program": "dft", "known_error": "In our tests on 21 metals, its reflectance near 633 nm missed the measured one by 4 percentage points in the median, but by 19 to 28 in copper, TiN and AuAl₂, and in an earlier test by 38 in VN."}, "notes": ["The spectrum is that of independent particles, without local fields or spin–orbit coupling. The free electrons' damping isn't calculated, but taken as 0.1 eV. The transitions between bands are smeared by 0.1 eV, and their lifetimes, which would smooth peaks and dips, are left out.", "A reflectance is a flat surface's at normal incidence, and the colour is that of its mirror reflection in daylight. They and ε are means over polarisations. The film is free-standing and has that mean ε, and the sunlight is AM1.5G. The sphere is far smaller than the wavelength, and a value for a range is a mean over photon energy.", "The lowest plasmon is taken as the first energy at which ε₁ rises through zero with an ε₂ under 2, or under 5 if that zero is sharp. The strongest peak of energy loss can lie far higher. Over 8 eV ε₁ often grazes zero, so the plasmon can be many eV wide, and another zero could have counted. Its energy hasn't been tested against measurement."], "values": {"unscreened_plasma_energy_of_free_electrons_eV": 4.93, "least_unscreened_plasma_energy_over_polarisations_eV": 3.58, "polarisation_of_plasmon_and_onset": "along c", "lowest_plasmon_eV": 16.63, "interband_onset_eV": null, "reflectance_percent": {"450 nm": 48, "550 nm": 48, "633 nm": 49, "650 nm": 49}, "permittivity_at_633_nm": {"ε1": 2.3, "ε2": 14}, "interband_ε2": {"0.5 eV": 46, "0.75 eV": 23, "1 eV": 20, "1.25 eV": 19, "1.5 eV": 16, "2 eV": 14, "3 eV": 11, "5 eV": 8.9}, "colour_CIELAB": {"L*": 75, "a*": 0, "b*": 1, "C*": 1}, "sunlight_absorbed_by_an_opaque_piece_percent": 45, "daylight_through_a_10_nm_film_percent": 30, "width_of_hyperbolic_range_eV": 0.0, "absorption_of_a_small_sphere_in_water_um2_per_um3": {"400 to 700 nm": 18, "700 to 1350 nm": 6.6}, "mean_interband_ε2_from_800_to_2500_nm": 22}, "structure": {"cell": {"a": 4.301, "b": 12.975, "c": 3.454}, "sites": [["Mg", "2a", 0, 0, 0], ["Rh", "2c", 0.5, 0, 0.5], ["Rh", "4j", 0, 0.1722, 0.5], ["Sn", "4i", 0, 0.3403, 0]], "relaxed_in": "r²SCAN", "starting_structure": "a calculated one from the Alexandria database"}, "ground_state": {"method": "r²SCAN", "program": "dft", "energy_above_hull_meV_per_atom": 68, "magnetic_order": "none"}, "notes_on_the_results": {"notes": ["The free electrons' plasma energy is 4.93 eV (4.2 along a, 3.6 along b and 6.5 along c). The plasmon is given for light polarised along c, where the crystal conducts best. That polarisation's ε₁ first rises through zero at 2.46 eV, but with an ε₂ of 13 that is too damped to count as a plasmon. The lowest zero that is sharp, or has little loss, is the plasmon at 16.63 eV.", "Up to 8 eV, the mean ε₂ of the transitions between bands has a local peak of 10 at 6.2 eV. For light polarised along c, the ε₂ of the transitions between bands is already over 1 at 0.3 eV, the lowest energy that is looked at, so no onset is given. A clear window, in which it stays under 1 just above the plasmon, is looked for only where the plasmon lies under 5 eV.", "At 633 nm, by axis, ε is 6.2 + 14i along a, 6.1 + 17i along b and −5.3 + 11i along c. Depending on the polarisation, it reflects 43% along a, 47% along b and 56% along c, a contrast of 13 points.", "The absorption of a small sphere of it in water has no strong, clear peak between 0.5 and 5 eV, but rises to 37 μm² per μm³ by 5 eV. The sphere's plasmon needs ε₁ near −3.5 and a small ε₂.", "From 0.92 eV to 2.46 eV, ε₁ is negative for one polarisation and positive for another, and that is the widest of several such stretches. But to count as hyperbolic it has to be larger in size than ε₂ in both, and no such range is 0.05 eV wide. Within that stretch it comes nearest at 1.95 eV, where ε is 6.2 + 14i along a, 6.1 + 17i along b and −5.5 + 11i along c."]}, "run_times": {"this_property": ["r²SCAN single point with independent-particle optics (6 atoms, 660 k-points, 330-point k-mesh for the optics, 92 bands, k·p interpolation between the k-points): 78 s on 4 vCPUs (AMD EPYC)."]}}